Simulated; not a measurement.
{"formula": "ScMg14Ag", "space_group": "P4/mmm", "property": "plasma frequency and Fermi velocity", "method": {"name": "r²SCAN", "program": "The DFT code and BoltzTraP2 26.3.1", "known_error": "In our tests on 28 metals, its plasma frequencies missed the measured ones by 13% in the median and were mostly too high, most of all in the magnets Fe and FeSn, at 1.7 and 2.6 times the measured."}, "notes": ["BoltzTraP2 interpolated the bands from 1000 irreducible k-points. The sums over the Fermi surface are at 300 K, without spin–orbit coupling. The plasma frequency is Drude's, unscreened. All electrons are taken to have one mean free path λ, which isn't calculated. Correlations that make electrons heavier are left out."], "caution": "The crystal's structure or ground state is in some doubt; see the notes after the results.", "values": {"plasma_frequency_eV": 4.08, "rms_fermi_velocity_1e5_m_per_s": 6.36, "resistivity_times_mean_free_path_1e-16_ohm_m2": 19.8, "lowest_plasma_frequency_eV": 4.0, "highest_plasma_frequency_eV": 4.23, "resistivity_times_mean_free_path_along_best_axis_1e-16_ohm_m2": 18.5, "resistivity_times_mean_free_path_along_worst_axis_1e-16_ohm_m2": 20.5}, "structure": {"cell": {"a": 7.167, "c": 6.83}, "sites": [["Sc", "1a", 0, 0, 0], ["Mg", "1b", 0, 0, 0.5], ["Mg", "1d", 0.5, 0.5, 0.5], ["Mg", "2e", 0, 0.5, 0.5], ["Mg", "2f", 0, 0.5, 0], ["Mg", "8r", 0.2596, 0.2596, 0.2408], ["Ag", "1c", 0.5, 0.5, 0]], "relaxed_in": "r²SCAN", "starting_structure": "a calculated one from the Alexandria database"}, "ground_state": {"method": "r²SCAN", "program": "dft", "energy_above_hull_meV_per_atom": 33, "magnetic_order": "none"}, "notes_on_the_results": {"notes": ["The plasma frequency is 4.00 eV in the ab plane and 4.23 along c, with a root mean square of 4.08. On their own k-mesh, these sums have 0.35 states per eV and atom at the Fermi level.", "The resistivity times λ is 20.5 × 10⁻¹⁶ Ω m² in the ab plane and 18.5 along c, with a harmonic mean of 19.8.", "The remaining notes are on the crystal's structure and ground state.", "The crystal's relaxation moved far from the starting structure."]}, "run_times": {"this_property": ["r²SCAN single point with band energies, 9 runs (16 atoms, 128 k-points): from 8 s (bands at 30 k-points) to 55 s (bands at 1,000 k-points) on 16 vCPUs, summing to 3.3 min.", "BoltzTraP2, band interpolation and Boltzmann transport, 5 runs (16 atoms): from 6 s (11 bands, 30 irreducible k-points) to 16 s (12 bands, 1,000 irreducible k-points) on 4 vCPUs, summing to 42 s.", "Together these used 56 vCPU-minutes."]}}